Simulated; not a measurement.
{"formula": "BaSr2Zn2Ga2", "space_group": "R-3m", "property": "Bader charges", "method": {"name": "r²SCAN+rVV10, with Bader's analysis of the density", "program": "our DFT code", "known_error": "In our tests on over 100 crystals, our DFT code's and VASP's mean charges of an element differed by 0.01 e in the median, and by about 0.3 e at most, in perchlorates, where our DFT code's match a calculation with all the electrons."}, "notes": ["A Bader charge is not an oxidation state: in a salt it's usually smaller, and in an alloy it also counts how the atoms share the space.", "Our own script averages the atoms' charges, and gives any maximum of the density on a bond between two like atoms of a non-metal or metalloid to those atoms.", "Electrons between the atoms, as in an electride, count as an atom's unless the density has a maximum there."], "caution": "The crystal's structure or ground state is in some doubt; see the notes after the results.", "values": {"mean_charges_e": {"Ba": 1.2, "Sr": 1.07, "Zn": -0.56, "Ga": -1.11}, "mean_basin_volumes_Å3": {"Ba": 29.9, "Sr": 33.1, "Zn": 26.3, "Ga": 35.9}}, "structure": {"cell": {"a": 4.45, "c": 38.546}, "sites": [["Ba", "3a", 0, 0, 0], ["Sr", "6c", 0, 0, 0.1175], ["Zn", "6c", 0, 0, 0.3975], ["Ga", "6c", 0, 0, 0.2688]], "relaxed_in": "r²SCAN+rVV10", "starting_structure": "a calculated one from the Alexandria database"}, "ground_state": {"method": "r²SCAN+rVV10", "program": "our DFT code", "energy_above_hull_meV_per_atom": 31, "magnetic_order": "ferromagnetic", "kind_of_order_is_decided_in_this_method": false}, "notes_on_the_results": {"notes": ["The remaining notes are on the crystal's structure and ground state.", "The magnetic order is undecided, since no order with opposed spins was tried. DFT often gives a metal weak moments that the real one lacks, so this one's may not be real."]}, "run_times": {"this_property": ["Our DFT code, r²SCAN+rVV10 single point with Bader charges (7 atoms, 432 k-points, spin-polarised): 35 s on 16 vCPUs (AMD EPYC)."]}}